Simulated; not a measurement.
{"formula": "RbNdMo2O8", "space_group": "Pbcn", "property": "Bader charges", "method": {"name": "r²SCAN, with Bader's analysis of the density", "program": "our DFT code", "known_error": "In our tests on ten compounds of lanthanides with 4f in the core, our DFT code's charge on the lanthanide was 0.03 to 0.08 e higher than VASP's, and no other element's differed by more."}, "notes": ["Sites are numbered by element in the order of the structure's list, and are given only where an element's atoms differ by 0.05 e or more.", "A Bader charge is not an oxidation state: in a salt it's usually smaller, and in an alloy it also counts how the atoms share the space.", "Our own script averages the atoms' charges, and gives any maximum of the density on a bond between two like atoms of a non-metal or metalloid to those atoms.", "The remaining notes are on the crystal's structure and ground state.", "Nd is calculated as trivalent, with its 4f electrons held in the core, so their moment and levels are left out. Its PAW file is pslibrary's, regenerated with an added f projector that was set by agreement with VASP.", "The gap in r²SCAN is usually too narrow, but the 4f levels that are left out, above all Pr's and Tb's, can really lie inside a wide gap, and make the real one narrower still."], "structure": {"cell": {"a": 5.184, "b": 19.056, "c": 8.261}, "sites": [["Rb", "4c", 0, 0.2299, 0.25], ["Nd", "4c", 0, 0.9933, 0.25], ["Mo", "8d", 0.0197, 0.3995, 0.5158], ["O", "8d", 0.1034, 0.3156, 0.9748], ["O", "8d", 0.2348, 0.4091, 0.683], ["O", "8d", 0.2205, 0.4015, 0.3431], ["O", "8d", 0.2452, 0.4629, 0.0011]], "relaxed_in": "r²SCAN", "starting_structure": "a measured one from the Crystallography Open Database"}, "values": {"mean_charges_e": {"Rb": 0.91, "Nd": 2.32, "Mo": 2.74, "O": -1.09}, "charges_of_unlike_sites_e": {"O1": -0.97, "O2": -1.11, "O3": -1.07, "O4": -1.2}, "mean_basin_volumes_Å3": {"Rb": 27.1, "Nd": 16.0, "Mo": 10.2, "O": 16.5}}, "ground_state": {"method": "r²SCAN", "program": "our DFT code", "energy_above_hull_meV_per_atom": 0, "magnetic_order_without_4f_moments": "none"}, "notes_on_the_results": {"notes": ["The basins leave out 4% of the cell, where the density is under 0.001 electrons per bohr³."]}, "run_times": {"this_property": ["Our DFT code, r²SCAN single point with Bader charges (48 atoms, 48 k-points): 36 s on 16 vCPUs (AMD EPYC)."]}}